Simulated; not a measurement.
{"formula": "CuGaO2", "space_group": "R-3m", "property": "thermal expansion", "method": {"name": "the quasi-harmonic approximation to first order (Grüneisen's relation), by finite displacements in r²SCAN", "program": "The DFT code for the forces and stresses, with our own scripts for the phonons and their sums", "known_error": "In our test of r²SCAN on 31 insulators without moments, mostly simple and all bonded in three dimensions, the mean coefficient near 300 K was typically 9% from the measured one, and nine in ten were within 20%, while the seven whose axes were compared, all uniaxial, were typically 1 × 10⁻⁶/K off along an axis and 4 at worst, which a crystal that expands more may exceed."}, "notes": ["The phonons are frozen waves at 2 special wavevectors, in supercells of up to 16 atoms, with the crystal pulled and pushed by up to 0.8%.", "The modes and the stiffness are kept as at 0 K, so above 300 K a real crystal's coefficient usually rises further than these do.", "The full quasi-harmonic approximation, which lets the crystal soften as it swells and here, as a simplification, takes each frequency as a straight line in the strain, tends to overshoot in insulators.", "In our test, a finer set of wavevectors typically moved the Grüneisen parameter of a group of modes by under 0.1, but by up to 0.4, and its mean frequency by up to 6%.", "The listed modes are at the volume of 0 K, and their Grüneisen parameters are for pressure from all sides. A single mode's is less sure than a group's, above all at a low frequency.", "Left out are defects, melting and other changes of phase, and any anharmonicity beyond the modes' shift with strain.", "A mean coefficient is over the directions, and at one temperature unless a range is named. The bulk moduli are Reuss's bound. Those at 0 and 300 K are the static lattice's at those temperatures' volumes, so they have only the softening that comes from swelling. The modes are grouped by frequency, and their Grüneisen parameters are weighted by heat capacity. Those, the thermal pressures and any compliances are at the volume of 0 K with zero-point motion, and the mean coefficient is the thermal pressure over three times the modulus there.", "Wavevectors q are in the reciprocal axes of the conventional cell.", "The remaining notes are on the crystal's structure and ground state.", "r²SCAN puts Cu's and Ag's filled d levels too high, so such a compound's gap is typically 0.8 to 1.5 eV too narrow, and can close."], "structure": {"cell": {"a": 2.966, "c": 17.149}, "sites": [["Cu", "3a", 0, 0, 0], ["Ga", "3b", 0, 0, 0.5], ["O", "6c", 0, 0, 0.1079]], "relaxed_in": "r²SCAN", "starting_structure": "a calculated one from the Materials Project"}, "values": {"mean_linear_expansion_at_300_K_1e-6_per_K": 6.9, "expansion_by_axis_at_300_K_1e-6_per_K": {"a": 8.9, "b": 8.9, "c": 2.7}, "thermal_pressure_by_axis_at_300_K_MPa_per_K": {"a": 3.4, "b": 3.4, "c": 3.2}, "compliances_at_0_K_per_TPa": {"S11 + S12": 3.3, "S13": -0.67, "S33": 2.27}, "mean_linear_expansion_by_temperature_1e-6_per_K": {"100 K": 2.4, "200 K": 5.2, "300 K": 6.9, "400 K": 7.7, "500 K": 8.2, "700 K": 8.7, "1000 K": 8.9, "1300 K": 9.1}, "mean_linear_expansion_from_300_to_1000_K_1e-6_per_K": 8.4, "fully_quasi_harmonic_expansion_at_300_K_1e-6_per_K": 7.0, "mean_gruneisen_parameter_at_300_K": 1.14, "mean_frequency_by_half_of_the_modes_cm-1": {"lower": 175, "upper": 519}, "gruneisen_parameter_by_half_of_the_modes": {"lower": 1.0, "upper": 1.4}, "part_of_mean_expansion_by_half_of_the_modes_1e-6_per_K": {"lower": 3.5, "upper": 3.4}, "thermal_pressure_at_300_K_MPa_per_K": 3.3, "zero_point_swelling_percent_of_volume": 0.75, "volume_at_300_K_Å3_per_atom": 11.01, "density_at_300_K_g_per_cm3": 6.23, "static_bulk_modulus_GPa": 166, "bulk_modulus_at_0_K_GPa": 162, "bulk_modulus_at_300_K_GPa": 160, "heat_capacity_at_constant_pressure_at_300_K_J_per_K_mol_atoms": 19.4, "specific_heat_at_300_K_J_per_g_K": 0.47, "calculated_wavevectors": [{"at": "q = (1/4, 0, 1/4)", "percent_of_zone": 50.0, "modes_as_cm-1_and_gruneisen_parameter": [[87, 1.0], [88, 0.6], [106, 0.5], [156, 0.6], [246, 1.33], [291, 1.26], [367, 1.48], [423, 1.51], [438, 1.49], [537, 1.31], [621, 1.36], [691, 1.18]]}, {"at": "q = (1/4, 1/4, 3/4)", "percent_of_zone": 50.0, "modes_as_cm-1_and_gruneisen_parameter": [[87, 1.1], [102, 0.6], [154, 0.9], [214, 1.24], [249, 1.16], [319, 1.43], [415, 1.73], [443, 1.39], [472, 1.65], [533, 1.23], [620, 1.25], [674, 1.25]]}]}, "measured": ["The measured bulk modulus is 202 ± 15 GPa, by x-ray diffraction under pressure (quoted by Garg et al., arXiv:1409.3333, 2014).", "Measured: bulk modulus 202 GPa (delafossite, powder).", "Measured: density 6.034 g/cm³ (X-ray).", "Measured: volume 11.32 Å³/atom (diffraction)."], "ground_state": {"method": "r²SCAN", "program": "dft", "energy_above_hull_meV_per_atom": 0, "magnetic_order": "none"}, "notes_on_the_results": {"notes": ["The wavevectors were chosen by the learned potentials PET-OMAD and PET-MAD, which give 7.4 and 7.3 × 10⁻⁶/K for the mean coefficient, on structures that the potentials relaxed and DFT didn't. In our tests such a set typically missed a denser one's mean coefficient by 1%, and one time in ten by 4%, and an axis by three times as much.", "No mode at these wavevectors has a negative Grüneisen parameter.", "In DFT the crystal has no imaginary mode at the wavevectors that were calculated for these numbers, near the volume that zero-point motion gives it. It is stable throughout the zone in the learned potentials PET-OMAD, PET-MAD and PET-OMat, on structures that the potentials relaxed and DFT didn't.", "A separate calculation of its harmonic spectrum, by frozen waves, found no imaginary mode at its own wavevectors."]}, "run_times": {"this_property": ["The learned potential PET-OMAD, relaxation, and quasi-harmonic phonons in supercells (4-atom unit cell): 53 s on 4 vCPUs (Intel Xeon).", "The learned potential PET-MAD, relaxation, and quasi-harmonic phonons in supercells (4-atom unit cell): 55 s on 4 vCPUs (Intel Xeon).", "The learned potential PET-OMat, relaxation, and quasi-harmonic phonons in supercells (4-atom unit cell): 53 s on 4 vCPUs (Intel Xeon).", "r²SCAN single point, 12 runs (4 atoms, 578 k-points): 3 to 5 s each on 4 vCPUs (AMD EPYC), summing to 55 s.", "r²SCAN single point, 40 runs (16 atoms): from 9 s to 20 s (both of those: 144 k-points) on 16 vCPUs, summing to 8.8 min.", "Together these used 2.6 vCPU-hours."]}}